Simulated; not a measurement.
{"formula": "CeSiO4", "space_group": "I4_1/amd", "property": "elastic stiffness", "method": {"name": "r²SCAN, from the stresses under strains of about 1% with the atoms relaxed, at 0 K", "program": "dft", "known_error": "In our tests of r²SCAN on semiconductors and insulators without moments, the bulk modulus was typically 6% from the measured one (167 crystals), and the shear modulus 4%, mostly too high (57)."}, "notes": ["The constants are the independent ones, in Voigt's notation, with x along a and y in the plane of a and b.", "The first three moduli are a polycrystal's, as Hill's means of Reuss's and Voigt's bounds, and they give the sound speeds and the Debye temperature. The hydrostatic bulk modulus is a single crystal's, in the limit of zero pressure. The minimum conductivity is Cahill's estimate of what vibrations alone would carry in the same solid fully disordered, at high temperature, and isn't the crystal's.", "An elastically stable crystal can still have unstable vibrations.", "The remaining notes are on the crystal's structure and ground state.", "The gap in r²SCAN is typically 20 to 30% too narrow, by our tests."], "caution": "Some of these results are doubtful; see the notes after them.", "structure": {"origin_choice": 2, "cell": {"a": 6.996, "c": 6.234}, "sites": [["Ce", "4a", 0, 0.75, 0.125], ["Si", "4b", 0, 0.25, 0.375], ["O", "16h", 0, 0.0712, 0.2066]], "relaxed_in": "r²SCAN", "starting_structure": "a measured one from the Crystallography Open Database"}, "values": {"bulk_modulus_GPa": 168, "shear_modulus_GPa": 61.7, "young_modulus_GPa": 165, "poisson_ratio": 0.34, "elastically_stable": true, "elastic_constants_GPa": {"C11": 290, "C12": 50.9, "C13": 124, "C33": 372, "C44": 65.9, "C66": 19.5}, "density_g_per_cm3": 5.06, "hydrostatic_bulk_modulus_GPa": 163, "bulk_modulus_bounds_GPa": [163, 172], "shear_modulus_bounds_GPa": [49.6, 73.8], "universal_anisotropy_index": 2.5, "bulk_over_shear_modulus": 2.71, "young_moduli_along_x_y_z_GPa": [248, 248, 282], "linear_compressibilities_along_x_y_z_per_TPa": [2.58, 2.58, 0.97], "longitudinal_sound_speed_km_per_s": 7.03, "transverse_sound_speed_km_per_s": 3.49, "mean_sound_speed_km_per_s": 3.92, "debye_temperature_K": 500, "minimum_lattice_thermal_conductivity_W_per_m_K": 1.4}, "measured": ["The measured bulk modulus is 171 GPa, by high-pressure x-ray diffraction, on a powder (Strzelecki et al., The Journal of Physical Chemistry C, 2023).", "A bulk modulus that is fitted to volumes under pressure depends on how fast the fit lets it rise with pressure, and can be off by several per cent. At room temperature it also tends to lie below its value at 0 K.", "Measured: bulk modulus 171 GPa (zircon, powder, 300 K, high-pressure synchrotron XRD)."], "ground_state": {"method": "r²SCAN", "program": "dft", "energy_above_hull_meV_per_atom": 22, "magnetic_order": "none"}, "notes_on_the_results": {"notes": ["The crystal is so anisotropic that its polycrystal's shear modulus, and what follows from that, is only a rough guide."]}, "run_times": {"this_property": ["r²SCAN relaxation in a fixed cell for the elastic constants, 4 runs (12 atoms, 5×5×5 k-mesh): from 47 s (4 steps) to 1.7 min (7 steps) on 4 vCPUs (Intel Xeon), summing to 4.8 min."]}}